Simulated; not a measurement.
{"formula": "K3Ce3PuS8", "space_group": "R-3m", "property": "electric field gradients and quadrupole couplings", "method": {"name": "r²SCAN+rVV10", "program": "dft", "known_error": "These runs use the DFT code's usual PAW data, as the ground state did."}, "notes": ["The gradients are for atoms at rest. Vzz is the tensor's principal value of largest size. A coupling is the size of eQVzz/h, for the isotope's tabulated quadrupole moment Q (Stone, IAEA, INDC(NDS)-0833, 2021). A site's number counts its element's sites in the structure's order.", "Spin–orbit coupling is left out, which can move the gradients at and beside Ce and Pu. In our tests it moved some heavy elements' by next to nothing, and Bi's in Bi₂Se₃ by over half.", "The remaining notes are on the crystal's structure and ground state.", "r²SCAN leaves the 4f electron of trivalent Ce at the Fermi level, which can make an insulator a metal. A partly filled 4f shell has several states in r²SCAN, and a calculation can end in one that is up to 0.1 eV per atom above the lowest.", "A partly filled 5f shell has several states in r²SCAN, and a calculation can end in one that is up to 0.1 eV per atom above the lowest, with another gap and another ranking of the magnetic orders.", "r²SCAN+rVV10 can give a metal moments that are too large, or that the real one lacks, and can choose the wrong order."], "caution": "Some of these results are doubtful; see the notes after them.", "values": {"sites": {"K": {"Vzz_1e21_V_per_m2": -1.34, "asymmetry": 0.3, "Vzz_axis": "along c", "isotope": "39K", "quadrupole_coupling_size_MHz": 1.96, "highest_NQR_line_MHz": 0.993}, "Ce": {"Vzz_1e21_V_per_m2": null}, "Pu": {"Vzz_1e21_V_per_m2": null}, "S1": {"Vzz_1e21_V_per_m2": 0.53, "asymmetry": 0.0, "isotope": "33S", "quadrupole_coupling_size_MHz": 0.885, "highest_NQR_line_MHz": 0.443}, "S2": {"Vzz_1e21_V_per_m2": -0.63, "asymmetry": 0.75, "isotope": "33S", "quadrupole_coupling_size_MHz": 1.06, "highest_NQR_line_MHz": 0.579}}}, "structure": {"cell": {"a": 8.307, "c": 21.878}, "sites": [["K", "9d", 0.5, 0, 0.5], ["Ce", "9e", 0.5, 0, 0], ["Pu", "3a", 0, 0, 0], ["S", "6c", 0, 0, 0.2638], ["S", "18h", 0.1635, 0.8365, 0.0666]], "relaxed_in": "r²SCAN+rVV10", "starting_structure": "a calculated one from the Alexandria database"}, "ground_state": {"method": "r²SCAN+rVV10", "program": "dft", "energy_above_hull_meV_per_atom": 17, "magnetic_order": "ferromagnetic", "kind_of_order_is_decided_in_this_method": false}, "notes_on_the_results": {"notes": ["In 10²¹ V/m², Vzz comes out as +6.85 (asymmetry 0.46) at Ce and +17.0 (asymmetry 0.84) at Pu. That isn't given as a value, since the f shell may be partly filled, and this calculation can't be relied on for which of its orbitals are filled.", "At S1 and S2, a coarser mesh of k-points may change the gradient by up to a quarter, or by 0.04 × 10²¹ V/m² where it is small.", "The gradients are those of the magnetic state, whose order, uneven filling of the orbitals or slight distortion can give a site a gradient or an asymmetry that the structure's symmetry forbids. Where it makes a site's atoms differ, the largest is given. Vzz runs from +6.08 to +6.85 at Ce and from −0.63 to −0.51 at S2. An NQR line leaves out the hyperfine field of that order, which would split it.", "Where the asymmetry is near 1, Vzz's sign and axis say little.", "The remaining notes are on the crystal's structure and ground state.", "The ground state's moments on plutonium are the spins alone, without the orbital moments that spin–orbit coupling brings. The real moments on plutonium, and their order, may be quite different, or they may vanish.", "The magnetic order is undecided, since the lowest states are too close to rank with confidence.", "The ground state's Fermi level lies less than 0.1 eV below a gap of about 0.5 eV, with 1 hole between them for every 15 atoms. r²SCAN puts the filled 5f levels of plutonium too high and the empty ones too low, which can close a gap, and then makes its magnetic order unreliable."]}, "run_times": {"this_property": ["r²SCAN+rVV10 single point with electric field gradients, 3 runs (15 atoms, 480 k-points, spin-polarised): 1.7 to 5.8 min each on 16 vCPUs (Intel Xeon), summing to 11 min.", "r²SCAN+rVV10 search for the lowest filling of the orbitals with electric field gradients (15 atoms, 480 k-points, spin-polarised): 26 min on 16 vCPUs (Intel Xeon).", "r²SCAN+rVV10 single point with electric field gradients on a coarser k-mesh as a check, 3 runs (15 atoms, 192 k-points, spin-polarised): 62 s to 2.3 min each on 16 vCPUs (Intel Xeon), summing to 4.4 min.", "r²SCAN+rVV10 search for the lowest filling of the orbitals with electric field gradients on a coarser k-mesh as a check (15 atoms, 192 k-points, spin-polarised): 12 min on 16 vCPUs (Intel Xeon).", "Together these used 14 vCPU-hours."]}}